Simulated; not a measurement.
{"formula": "Sc2TaN3", "space_group": "Pnma", "property": "band gap", "method": {"name": "HSE06, without phonons or spin–orbit coupling, but for the values that name the coupling", "program": "dft", "known_error": "In our tests HSE06 closed several narrow gaps, of up to 0.3 eV, and an optical one of 0.75 eV. A zero can also be false where the real crystal has a lower symmetry."}, "notes": ["The calculation keeps the crystal's symmetry, so it could miss a gap that needs orbitals or charges to order, or atoms to pair."], "structure": {"cell": {"a": 6.268, "b": 4.432, "c": 9.415}, "sites": [["Sc", "4c", 0.1226, 0.25, 0.2473], ["Sc", "4c", 0.1259, 0.25, 0.917], ["Ta", "4c", 0.1257, 0.25, 0.5874], ["N", "4c", 0.3673, 0.25, 0.4199], ["N", "4c", 0.3748, 0.25, 0.75], ["N", "4c", 0.3789, 0.25, 0.0822]], "relaxed_in": "r²SCAN", "starting_structure": "a calculated one from the Alexandria database"}, "values": {"band_gap_eV": 0.0, "band_gap_with_spin_orbit_eV": 0.0}, "ground_state": {"method": "r²SCAN", "program": "dft", "energy_above_hull_meV_per_atom": 85, "band_gap_eV": 0.0, "band_gap_with_spin_orbit_eV": 0.0, "magnetic_order": "none"}, "notes_on_the_results": {"notes": ["When HSE06 is made self-consistent with spin–orbit coupling, there is still no gap."]}, "run_times": {"this_property": ["HSE06 single point with band energies (24 atoms, 72 k-points, bands at 7 k-points): 11 min on 16 vCPUs (Intel Xeon).", "HSE06 single point (24 atoms, 72 k-points): 2.9 min on 16 vCPUs (AMD EPYC).", "r²SCAN+SOC single point with band energies (24 atoms, 108 k-points, with a search for the band edges over many further k-points): 62 s on 16 vCPUs (AMD EPYC).", "HSE06+SOC single point with band energies (24 atoms, 72 k-points, bands at 2 k-points): 7.7 min on 16 vCPUs (AMD EPYC).", "Together these used 6.1 vCPU-hours."]}}